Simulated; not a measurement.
{"formula": "Cd3(AsO4)2", "space_group": "P2_1/c", "property": "point defect", "of": {"defect": "C on O's site", "site": ["O", "4e", 0.1204, 0.5624, 0.1089]}, "method": {"name": "r²SCAN supercell at one k-point, searched from several starting structures in PBEsol, relaxed in VASP, given its energies by single points in our DFT code, corrected for its size, and set against HSE06's band edges", "program": "VASP 6.6.1 for the supercells' structures, with our DFT code for their energies, our DFT code for the band edges and the permittivity, and pydefect 0.10.1 for the correction", "known_error": "Twenty-four acceptors' levels were 0.26 eV from measured ones on average, and mostly too deep; formation energies were 0.5 eV off for Schottky and Frenkel pairs, nearly all in halides, and a like calculation of neutral oxygen vacancies was 0.8 eV off. All those tests but the oxygen vacancies' had VASP's energies for the supercells, and not our DFT code's. The cells weren't relaxed again in our DFT code, which would usually change the energies only slightly. A capture's relaxation and emission peak are more sensitive to that."}, "notes": ["The remaining notes are on the crystal's structure and ground state.", "The gap of an oxide of Zn, Cd, In or tetravalent Sn in r²SCAN is often half the real one."], "caution": "Some of these results are doubtful; see the notes after them.", "structure": {"cell": {"a": 9.283, "b": 12.048, "c": 6.634, "beta": 98.36}, "sites": [["Cd", "4e", 0.0513, 0.1165, 0.1557], ["Cd", "4e", 0.2817, 0.0809, 0.666], ["Cd", "4e", 0.356, 0.692, 0.6305], ["As", "4e", 0.082, 0.6366, 0.8922], ["As", "4e", 0.3931, 0.0877, 0.187], ["O", "4e", 0.0764, 0.2043, 0.5972], ["O", "4e", 0.0787, 0.5669, 0.6697], ["O", "4e", 0.1204, 0.5624, 0.1089], ["O", "4e", 0.2115, 0.7345, 0.8759], ["O", "4e", 0.2644, 0.0761, 0.9812], ["O", "4e", 0.2921, 0.1341, 0.3617], ["O", "4e", 0.47, 0.5383, 0.7518], ["O", "4e", 0.477, 0.6813, 0.3457]], "relaxed_in": "r²SCAN", "starting_structure": "a measured one from the Crystallography Open Database"}, "values": {"host_band_gap_eV": 3.5, "stable_charges": [4, 2, 1, 0], "further_charges_may_be_stable": true, "transition_levels": [{"charges": "+4/+2", "above_valence_band_eV": 1.97, "below_conduction_band_eV": 1.54}, {"charges": "+2/+1", "above_valence_band_eV": 2.46, "below_conduction_band_eV": 1.04}, {"charges": "+1/0", "above_valence_band_eV": 3.04, "below_conduction_band_eV": 0.46}], "formation_energy_with_fermi_level_at_valence_band_top_eV": {"+4": -4.8, "+3": -2.63, "+2": null, "+1": 1.59, "0": 4.63, "-1": 8.58, "-2": 12.06}, "formation_energy_with_fermi_level_in_mid_gap_eV": null, "growth_for_these_energies": {"favours_the_defect": "most", "chemical_potentials_from_elements_at_0_K_eV": {"C": -0.99, "O": -1.85}, "in_equilibrium_with": ["solid As₂O₃ from the Materials Project", "solid Cd₃As₂O₆ (structure by analogy)", "solid CdCO₃ from the Materials Project"]}, "unpaired_electrons": {"+4": 0, "+2": null, "+1": 1, "0": 0}}, "ground_state": {"method": "r²SCAN", "program": "our DFT code", "energy_above_hull_meV_per_atom": 0, "magnetic_order": "none"}, "notes_on_the_results": {"notes": ["Charges from +4 to −2 were calculated, in a supercell of 104 atoms whose images lie 10.6 Å apart. There, at one mean-value k-point, away from Γ, VASP relaxed 26 defect structures with PBEsol, and then, with r²SCAN, the best at each charge that the defect held. A relaxation stops, often at its first step in the second functional, once it is predicted to gain under 4 meV more in the first or 8 meV in the second, and that gain is counted. One that runs out of steps may have up to 50 meV left. The size correction (after Kumagai and Oba) uses a static permittivity of 10.3 to 11.6 by axis. Of three sites it is on the one that is lowest at a charge of −2, by 0.09 and 0.23 eV in PBEsol. Its other charges were started only there, and on another site its levels may differ. Of the eight sites that O has, only three were calculated.", "Aligned by the mean electrostatic potential, HSE06's valence-band top lies 0.76 eV below r²SCAN's, and its conduction-band bottom 0.39 eV above r²SCAN's, whose gap is 2.36 eV with the supercell's settings. Unless it is said below, a deep level stays put while those edges move, so its depth changes by that edge's shift.", "The formation energies and levels are from single points in our DFT code with r²SCAN, at the same k-point, on the structures that VASP relaxed: the perfect cell's and the defect's at charges of +4, +3, +2, +1, 0, −1 and −2. The elements' energies are our DFT code's too, as the chemical potentials are. The structures, the spins, the orbitals that decide which states count and the relaxation that follows a capture are VASP's. So are r²SCAN's own gap and band edges above, and the energy by which the perfect crystal traps a carrier, which therefore compares only roughly with the energies here.", "The level (+4/+2) takes more than one electron at once (negative U), and there the charge +3 lies 0.21 eV higher. No negative state was found to be stable in the gap (though the crossing (0/−2) lies only 0.21 eV inside the conduction band).", "At a charge of 0, it has 1 O at 1.21 Å, where O had 1 As at 1.69 Å and 1 Cd at 2.28 Å (of which 1 Cd is now 4.93 Å away and 1 As is now 2.08 Å away), and lies 1.8 Å off the site, and one Cd atom has moved 0.9 Å away from the defect's site. At a charge of +1, with one unpaired electron and 73% of the atoms' spin on one As, two O and one C, it has 1 O at 1.17 Å, where O had 1 As at 1.69 Å and 1 Cd at 2.28 Å (of which 1 Cd is now 5.07 Å away and 1 As is now 2.20 Å away), and lies 1.9 Å off the site, and one Cd atom has moved 1.0 Å away from the defect's site. At a charge of +2, it has 3 O at 1.38 to 1.48 Å, where O had 1 As at 1.69 Å and 1 Cd at 2.28 Å (of which 1 Cd is now 5.09 Å away and 1 As is now 2.68 Å away), and lies 2.4 Å off the site, and 2 Cd atoms have moved 0.9 to 1.2 Å away from the defect's site. At a charge of +4, it has 3 O at 1.25 to 1.33 Å, where O had 1 As at 1.69 Å and 1 Cd at 2.28 Å (of which 1 Cd is now 5.34 Å away and 1 As is now 2.96 Å away), and lies 2.7 Å off the site, and one Cd atom has moved 1.6 Å away from the defect's site.", "At a charge of −2 it or the atoms near it can rearrange, but the best such structure that was found misses being stable by 0.42 eV where it comes nearest: it has 2 As at 1.84 to 2.07 Å and 2 Cd at 2.23 Å, where O had 1 As at 1.69 Å and 1 Cd at 2.28 Å, and lies 0.6 Å off the site.", "At a charge of +4 and +2 at least one starting structure didn't settle, or rearranged the whole cell, and is left out.", "O₂ is taken as no richer than at 1000 K and 1 bar, and all else is at 0 K. With the Fermi level near enough to the valence-band top its energy is below zero, so it would form until it had pushed the Fermi level back.", "The size correction reaches 2.1 eV, so the energy at a charge of +4 is less sure. No charge more positive than +4 was calculated, though it may reach one, so a level may be missing, and the formation energy too high. At a charge of +2 and +4 it has moved so far that it is really an interstitial beside a vacancy. Only the nearest neighbours are listed, so longer bonds may be left out. HSE06 often makes so wide a gap too narrow, by a few tenths of an eV or, in the widest, by over 2 eV, so levels may lie further from one edge or both than is given, and one just inside the true gap may be missed. The edges' error also passes into the formation energies of charged states, and of those with a shallow or localised carrier.", "With two or more holes, this defect may have a lower structure than the search found, since the atoms around it can then bond or move in more ways than were tried. So the values that this is likeliest to change aren't given, and the others are for the structures that were found."]}, "run_times": {"this_property": ["Our DFT code, r²SCAN single point (52 atoms, 12 k-points): 28 s on 4 vCPUs (AMD EPYC).", "Our DFT code, HSE06 single point with band energies (52 atoms, 12 k-points, bands at 1 k-point): 5.1 min on 32 vCPUs (AMD EPYC).", "Our DFT code, r²SCAN single point with band energies (52 atoms, 45 k-points, bands at 4 k-points): 31 s on 16 vCPUs (AMD EPYC).", "Our DFT code, r²SCAN DFPT Γ-point phonons, permittivity and Born charges with their ground state (52 atoms, 24 k-points, further k-points of its own for the field's response): 10 min on 16 vCPUs (AMD EPYC).", "pydefect, finite-size charge corrections, 32 runs: 2 to 5 s each on 4 vCPUs (AMD EPYC), summing to 81 s.", "Our DFT code, r²SCAN single point, 8 runs (104 atoms, 1 k-point): from 68 s to 3.9 min (spin-polarised, charged cell) on 4 vCPUs (Intel Xeon), summing to 20 min.", "Its runs, timed or not, include those on the perfect crystal, and any on an element, but not those behind its hull of competing phases."]}}